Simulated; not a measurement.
{"formula": "Bi2Te2O7", "space_group": "C2/m", "property": "refractive index and optical absorption", "method": {"name": "r²SCAN by independent particles, moved to HSE06's gap, without excitons, local fields, phonons or spin–orbit coupling", "program": "dft", "known_error": "In our tests on 54 crystals with direct gaps over 1.2 eV, it missed the refractive index measured below the gap by 3% on average, while Abbe numbers were about a quarter too high, and absorption near the edge was often only half the measured."}, "notes": ["Local fields, which are strong in a molecule or a molecular ion, would lower the index most along its bonds, and can halve the birefringence. If p, d or f levels of Bi and Te form a band edge, spin–orbit coupling mixes them, which can shrink the spread between polarisations.", "The onsets share the error of HSE06's gap. In our tests on 56 compounds of Tl, Pb or Bi, HSE06 without spin–orbit coupling missed the measured gap by 0.5 eV on average, and was usually too wide.", "The remaining notes are on the crystal's structure and ground state.", "With spin–orbit coupling a gap in r²SCAN is usually too narrow, so it needn't be nearer the real one than the gap without."], "caution": "Some of these results are doubtful; see the notes after them.", "values": {"refractive_index_at_long_wavelengths": 2.17, "electronic_permittivity": 4.69, "refractive_index_at_589_nm": 2.24, "refractive_index_at_589_nm_by_polarisation": {"at 17° from c": 2.11, "along b": 2.21, "at 25° from a": 2.39}, "birefringence_at_long_wavelengths": 0.245, "birefringence_at_589_nm": 0.279, "abbe_number": 21, "onset_of_direct_absorption_at_1_per_μm_eV": 4.19, "onset_above_band_gap_eV": 0.55, "onset_of_direct_absorption_at_10_per_μm_eV": 4.5, "direct_absorption_at_589_nm_per_μm": 0, "efficiency_of_an_ideal_solar_cell_0.5_μm_thick_by_direct_absorption_percent": 0.0}, "structure": {"cell": {"a": 8.162, "b": 7.84, "c": 5.852, "beta": 98.36}, "sites": [["Bi", "4g", 0, 0.277, 0], ["Te", "4i", 0.2463, 0, 0.5757], ["O", "2c", 0, 0, 0.5], ["O", "4i", 0.5001, 0, 0.2274], ["O", "8j", 0.233, 0.1876, 0.7769]], "relaxed_in": "r²SCAN", "starting_structure": "a calculated one from the Alexandria database"}, "ground_state": {"method": "r²SCAN", "program": "dft", "energy_above_hull_meV_per_atom": 52, "magnetic_order": "none"}, "notes_on_the_results": {"notes": ["Every transition is moved up by 0.76 eV, which makes the least direct gap 4.16 eV, as in HSE06. The band gap in HSE06 is 3.64 eV, and without phonons nothing is absorbed between the two.", "The transition across r²SCAN's least direct gap, at Γ, is allowed: its Kane energy 2|p|²/m is 1.8 eV, as a mean over polarisations.", "Some polarisation reaches 1 per μm at 4.16 eV, and at 4.38 eV all of them do, a spread of 0.21 eV.", "Up to 11 eV, the mean ε₂, smoothed, has a peak of 6.9 at 6.2 eV.", "Spin–orbit coupling, which is left out, narrows the least direct gap by 0.28 eV, and may move the onsets by as much.", "The remaining notes are on the crystal's structure and ground state.", "The crystal lies 52 meV per atom above another structure of this formula, one from the Materials Project in space group Pbcn.", "Without spin–orbit coupling, a wide gap in r²SCAN of an oxide of Bi is typically within about 10% of the measured edge of absorption."]}, "run_times": {"this_property": ["HSE06 single point with band energies (11 atoms, 45 k-points, bands at 3 k-points): 49 s on 16 vCPUs (Intel Xeon).", "r²SCAN single point with independent-particle optics, 2 runs (11 atoms, 96 k-points): 16 s (1 k-point for the optics, 20 empty bands) and 3.6 min (38 empty bands) on 4 vCPUs (Intel Xeon).", "Together these used 28 vCPU-minutes."]}}